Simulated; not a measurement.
{"formula": "MgIr2Ge", "space_group": "P4/mmm", "property": "electric field gradients and quadrupole couplings", "method": {"name": "r²SCAN", "program": "dft", "known_error": "These runs use's own PAW data, which differ from the ground state's."}, "notes": ["The gradients are for atoms at rest. Vzz is the tensor's principal value of largest size. A coupling is the size of eQVzz/h, for the isotope's tabulated quadrupole moment Q (Stone, IAEA, INDC(NDS)-0833, 2021).", "Spin–orbit coupling is left out, which can move the gradients at and beside Ir. In our tests it moved some heavy elements' by next to nothing, and Bi's in Bi₂Se₃ by over half."], "caution": "Some of these results are doubtful; see the notes after them.", "values": {"sites": {"Mg": {"Vzz_1e21_V_per_m2": -1.25, "asymmetry": 0.0, "isotope": "25Mg", "quadrupole_coupling_size_MHz": 6.01, "highest_NQR_line_MHz": 1.8}, "Ir": {"Vzz_1e21_V_per_m2": 14.1, "asymmetry": 0.71, "Vzz_axis": "along c", "isotope": "191Ir", "quadrupole_coupling_size_MHz": 279, "highest_NQR_line_MHz": 151}, "Ge": {"Vzz_1e21_V_per_m2": 1.82, "asymmetry": 0.0, "isotope": "73Ge", "quadrupole_coupling_size_MHz": 8.6, "highest_NQR_line_MHz": 1.43}}}, "structure": {"cell": {"a": 4.218, "c": 3.175}, "sites": [["Mg", "1a", 0, 0, 0], ["Ir", "2e", 0, 0.5, 0.5], ["Ge", "1c", 0.5, 0.5, 0]], "relaxed_in": "r²SCAN", "starting_structure": "a calculated one from the Open Quantum Materials Database"}, "ground_state": {"method": "r²SCAN", "program": "dft", "energy_above_hull_meV_per_atom": 62, "magnetic_order": "none"}, "notes_on_the_results": {"notes": ["By Löwdin's projections in the DFT code, Ir's d orbitals hold 8.33 electrons, and dxy + dx²−y² − (dxz + dyz)/2 − dz² is −0.01, with z along the axis of Vzz. These counts move charge from anions to cations, so they compare only between sites with like neighbours, and to about 0.03 electron. A positive imbalance makes Vzz more positive, but uneven p orbitals, which aren't counted, often outweigh it.", "The gradient at Ir is less sure than the known error says.", "At Mg and Ge, a coarser mesh of k-points may change the gradient by up to a quarter, or by 0.04 × 10²¹ V/m² where it is small."]}, "run_times": {"this_property": ["r²SCAN single point with electric field gradients (4 atoms, 17,328 k-points): 2.2 min on 4 vCPUs (Intel Xeon).", "r²SCAN single point with electric field gradients on a coarser k-mesh as a check (4 atoms, 6,664 k-points): 21 s on 4 vCPUs (Intel Xeon).", "r²SCAN single point (4 atoms, 3,630 k-points): 21 s on 4 vCPUs (Intel Xeon).", "Together these used 12 vCPU-minutes."]}}